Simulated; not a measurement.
{"material": "amorphous SiO₂/largely crystalline HfO₂ with an oxide layer of 50% Li and 50% P", "family": "dipole layers between amorphous silica and largely crystalline hafnia", "design": {"dopant": "Li", "codopant": "P", "share": 50}, "added_cations_1e14_per_cm2": {"Li": 3.63, "P": 3.63}, "method": "Learned potentials made this structure. NEP89 quenched the two films, and PET-MAD relaxed them, and then, with every mass set to 25 u, melted the middle of the stack at 5000 K, held it at 3200 K for 4.5 ps, cooled it to 1400 K in 9 ps and then to 100 K, and relaxed it. r²SCAN at 500 eV (PAW, Γ point, dipole correction) then relaxed it for up to 12 steps, towards 0.12 eV/Å. Atoms tagged 0 stayed where the potentials put them, and those tagged 2 moved as one body. The undoped stacks' and crystalline oxides' values were calculated beforehand in the DFT code, with the same PAW files. A threshold shift is the vacuum step of a blank, which is the same stack with a layer of HfO₂, less this stack's. In trials with P alone, no chain of bonds joined the silica to the hafnia in 3 of 16 cells. The shift of such a cell is that of two separate faces with the oxide between them, and not of a bonded gate stack.", "check_against_measurements": "This method missed its check: for six elements, differences between mean shifts were 0.32 V off, where 0.25 was allowed and predicting no change gives 0.44. That supports a large change's direction, and not its size. The other quantities are unchecked. No measured shift was compared for Li. No measured shift was compared for P.", "limits": "There is no silicon channel, gate metal or fixed charge, and the layer was put at the interface by hand. The potentials have no explicit long-range electrostatics. PET-MAD's energies favour large dipoles more than r²SCAN's do, so it probably exaggerates differences between layers. The slab's free faces can set its gap. The melt's height is fixed by an assumed volume for each oxide, which the added thickness mostly repeats.", "note": "This is one small glass. Its step scatters from glass to glass by 0.6 to 1.2 V, depending on the layer, so only the mean of many is a prediction. A state's shares are as the DFT code divides it among the atoms, and another division would give other shares.", "zero_of_the_shifts": "The blank only adds HfO₂ to HfO₂, which should shift nothing, yet its vacuum step lies 0.26 ± 0.05 V from that of the stack with no layer, for an unknown cause. So the zero of these shifts is unsure by about that much, and those from the blank were mostly more negative than the measured ones.", "threshold_shift_of_all_cells_V": {"mean": -0.717, "standard_error": 0.1, "cells": 127, "mean_from_the_stack_with_no_layer": -0.445}, "r2SCAN": {"vacuum_step_hafnia_less_silica_eV": 0.193, "slab_gap_eV": 4.101, "highest_filled_state_shares": {"Si": 0.0, "O": 0.95, "Hf": 0.05, "P": 0.0, "Li": 0.0}, "lowest_empty_state_shares": {"Si": 0.32, "O": 0.68, "Hf": 0.0, "P": 0.0, "Li": 0.0}, "threshold_shift_V": -1.721, "largest_force_left_eV_per_angstrom": 0.117, "dopants": {"Li": {"effective_coordination_number": 3.08, "oxygen_bond_angstrom": 1.898, "share_of_its_oxygens_on_Si": 0.21, "share_of_its_oxygens_on_Hf": 0.57}, "P": {"effective_coordination_number": 3.89, "oxygen_bond_angstrom": 1.534, "share_of_its_oxygens_on_Si": 0.44, "share_of_its_oxygens_on_Hf": 0.31}}, "Si_O_Si_bridges": 42, "oxygens_on_one_Si": 12, "O_O_bonds": 0}, "structure_from_the_learned_potentials": {"cell_angstrom": [10.5, 10.5, 29.0], "elements": "Si O O O O O O O O O Si O Si O O Si Si Si O O O O Si O O O O O Si O O Si O O O Si Si O O O O O O O O Si O Si O O Si Si Si O Si Si Si Si O O Si O O Si O O O Si O O Si O O O Hf Hf Hf O O Hf Hf O O O O Hf O O O Hf O O Hf O O O Hf O O Hf Hf Hf O Hf O O O O Hf O Hf O O O Hf Hf O O O O Hf O Hf O Hf O O O O Hf O O O O O O O Hf O O O O Hf Hf O P Li O O O O P O P O O Li Li O O O Li O P", "tags": "10111111100010110000100100100100111111000100100010111111100011001100011121121111111122221112121212122121122122222111212221212212122211211121122211111111111111111111", "positions_angstrom": [[6.677, 4.449, 11.904], [1.604, 3.578, 8.67], [8.735, 1.619, 9.884], [0.47, 2.936, 10.862], [7.849, 5.578, 12.12], [8.123, 9.603, 9.766], [7.264, 0.416, 11.83], [5.864, 4.778, 10.506], [5.543, 9.335, 10.558], [5.848, 6.997, 9.033], [1.526, 3.075, 7.137], [8.261, 9.441, 5.406], [8.237, 1.667, 11.441], [1.726, 1.472, 7.072], [1.849, 7.472, 12.089], [6.239, 7.441, 16.327], [8.939, 3.014, 6.052], [4.393, 4.19, 7.079], [9.164, 0.213, 7.529], [5.529, 4.785, 6.021], [4.188, 1.033, 10.53], [5.599, 0.946, 6.234], [9.341, 0.075, 5.911], [9.902, 7.093, 11.951], [7.541, 5.536, 7.59], [2.897, 3.779, 6.473], [3.038, 1.243, 15.404], [0.413, 10.182, 5.649], [8.28, 0.438, 8.849], [3.017, 5.309, 12.874], [4.138, 5.215, 8.312], [7.196, 8.347, 6.038], [1.537, 5.338, 10.644], [7.492, 8.192, 11.833], [0.688, 0.422, 9.97], [0.548, 1.378, 11.294], [1.415, 9.552, 9.489], [4.247, 1.882, 13.05], [1.435, 9.415, 7.889], [3.192, 10.084, 6.001], [8.231, 4.339, 5.349], [9.668, 1.322, 12.217], [5.116, 2.912, 7.775], [6.744, 0.899, 8.564], [8.387, 6.728, 9.79], [7.1, 5.345, 6.031], [7.702, 2.66, 7.076], [7.386, 6.855, 8.534], [2.892, 9.363, 10.102], [7.171, 6.848, 5.35], [1.682, 3.789, 10.246], [4.917, 5.805, 9.631], [3.389, 1.844, 11.677], [7.483, 3.035, 11.782], [4.32, 10.084, 9.833], [8.365, 6.906, 11.391], [7.069, 9.52, 11.018], [1.708, 10.411, 6.633], [7.702, 8.119, 7.568], [9.097, 1.572, 5.26], [4.276, 0.991, 14.419], [4.312, 7.397, 13.998], [4.488, 10.1, 8.23], [6.295, 1.896, 7.373], [0.554, 8.287, 10.102], [1.945, 1.204, 12.108], [5.653, 8.899, 6.056], [4.717, 10.113, 6.621], [10.487, 3.394, 6.563], [3.076, 3.254, 10.922], [2.619, 6.109, 11.581], [3.865, 6.498, 10.63], [4.69, 5.956, 23.739], [1.31, 5.906, 20.003], [4.349, 5.332, 14.338], [6.129, 9.459, 22.213], [9.275, 3.145, 17.105], [4.309, 9.91, 13.916], [5.364, 8.718, 15.813], [7.287, 0.677, 19.504], [2.316, 2.874, 16.515], [0.405, 2.437, 16.303], [6.38, 2.443, 20.11], [7.103, 4.415, 18.016], [2.249, 5.958, 23.688], [0.879, 2.458, 22.208], [9.941, 9.458, 23.739], [5.014, 0.709, 21.922], [4.202, 4.209, 19.244], [5.374, 5.508, 18.347], [0.889, 9.426, 20.118], [10.263, 7.708, 21.925], [2.57, 7.885, 19.589], [5.016, 7.707, 21.926], [6.588, 5.942, 20.053], [10.265, 4.209, 21.923], [10.265, 9.123, 18.372], [2.249, 2.458, 23.681], [8.685, 9.676, 19.51], [8.795, 4.207, 23.316], [6.132, 2.458, 22.218], [7.893, 3.92, 19.679], [9.941, 5.958, 23.739], [7.507, 7.876, 19.626], [2.918, 2.137, 18.305], [5.015, 4.207, 21.925], [2.29, 0.706, 21.726], [9.635, 4.939, 16.374], [0.88, 5.959, 22.213], [2.249, 9.462, 23.686], [3.542, 4.206, 23.314], [7.5, 2.461, 23.695], [7.543, 4.204, 21.732], [6.322, 0.904, 17.664], [2.246, 4.102, 19.57], [0.092, 5.955, 17.872], [7.542, 0.713, 21.732], [1.18, 2.463, 20.143], [7.542, 7.708, 21.731], [4.69, 9.457, 23.737], [3.543, 0.706, 23.311], [9.249, 7.223, 18.825], [6.129, 5.957, 22.215], [5.765, 4.502, 13.216], [3.544, 7.706, 23.315], [7.499, 9.461, 23.686], [6.272, 9.453, 20.096], [2.292, 4.21, 21.727], [4.011, 6.842, 18.882], [8.794, 7.707, 23.315], [9.943, 2.456, 23.736], [10.263, 0.707, 21.921], [1.25, 7.715, 18.072], [0.973, 0.109, 17.812], [4.69, 2.455, 23.74], [8.631, 2.108, 18.861], [3.374, 9.697, 19.365], [2.041, 0.636, 19.438], [7.5, 5.959, 23.688], [10.111, 7.454, 16.01], [9.679, 4.399, 18.875], [2.292, 7.708, 21.731], [0.88, 9.458, 22.211], [8.795, 0.707, 23.316], [5.722, 1.176, 15.176], [0.526, 8.136, 11.667], [9.38, 5.97, 14.936], [5.224, 2.977, 16.818], [3.193, 4.193, 15.352], [0.364, 9.44, 12.324], [2.833, 8.73, 15.592], [4.105, 8.649, 14.844], [5.402, 6.05, 16.152], [6.234, 1.913, 16.479], [7.657, 2.374, 16.103], [6.493, 7.486, 17.907], [4.812, 2.509, 18.672], [2.054, 10.231, 16.278], [8.779, 9.368, 16.867], [9.043, 9.1, 14.369], [7.676, 7.421, 15.549], [9.805, 10.376, 13.473], [1.666, 4.563, 17.682], [8.958, 8.418, 15.68]]}, "structure_after_r2SCAN": {"cell_angstrom": [10.5, 10.5, 29.0], "elements": "Si O O O O O O O O O Si O Si O O Si Si Si O O O O Si O O O O O Si O O Si O O O Si Si O O O O O O O O Si O Si O O Si Si Si O Si Si Si Si O O Si O O Si O O O Si O O Si O O O Hf Hf Hf O O Hf Hf O O O O Hf O O O Hf O O Hf O O O Hf O O Hf Hf Hf O Hf O O O O Hf O Hf O O O Hf Hf O O O O Hf O Hf O Hf O O O O Hf O O O O O O O Hf O O O O Hf Hf O P Li O O O O P O P O O Li Li O O O Li O P", "tags": "10111111100010110000100100100100111111000100100010111111100011001100011121121111111122221112121212122121122122222111212221212212122211211121122211111111111111111111", "positions_angstrom": [[6.671, 4.432, 11.88], [1.604, 3.578, 8.67], [8.748, 1.614, 9.871], [0.463, 2.927, 10.858], [7.81, 5.589, 12.115], [8.115, 9.601, 9.757], [7.252, 0.429, 11.803], [5.864, 4.764, 10.479], [5.536, 9.334, 10.554], [5.848, 6.997, 9.033], [1.526, 3.075, 7.137], [8.261, 9.441, 5.406], [8.246, 1.663, 11.429], [1.726, 1.472, 7.072], [1.835, 7.454, 12.081], [6.205, 7.34, 16.261], [8.939, 3.014, 6.052], [4.393, 4.19, 7.079], [9.164, 0.213, 7.529], [5.529, 4.785, 6.021], [4.166, 1.034, 10.485], [5.599, 0.946, 6.234], [9.341, 0.075, 5.911], [9.89, 7.091, 11.934], [7.541, 5.536, 7.59], [2.897, 3.779, 6.473], [3.036, 1.111, 15.328], [0.413, 10.182, 5.649], [8.28, 0.438, 8.849], [2.981, 5.246, 12.845], [4.138, 5.215, 8.312], [7.196, 8.347, 6.038], [1.533, 5.337, 10.616], [7.482, 8.195, 11.819], [0.691, 0.422, 9.952], [0.545, 1.367, 11.286], [1.41, 9.541, 9.491], [4.262, 1.806, 13.012], [1.435, 9.415, 7.889], [3.192, 10.084, 6.001], [8.231, 4.339, 5.349], [9.668, 1.305, 12.206], [5.116, 2.912, 7.775], [6.744, 0.899, 8.564], [8.385, 6.724, 9.787], [7.1, 5.345, 6.031], [7.702, 2.66, 7.076], [7.386, 6.855, 8.534], [2.889, 9.342, 10.096], [7.171, 6.848, 5.35], [1.676, 3.783, 10.249], [4.914, 5.805, 9.633], [3.383, 1.825, 11.658], [7.519, 3.048, 11.739], [4.31, 10.072, 9.831], [8.352, 6.907, 11.393], [7.062, 9.523, 11.011], [1.708, 10.411, 6.633], [7.702, 8.119, 7.568], [9.097, 1.572, 5.26], [4.28, 0.869, 14.354], [4.34, 7.289, 13.898], [4.488, 10.1, 8.23], [6.295, 1.896, 7.373], [0.545, 8.28, 10.096], [1.94, 1.187, 12.093], [5.653, 8.899, 6.056], [4.717, 10.113, 6.621], [10.487, 3.394, 6.563], [3.067, 3.239, 10.914], [2.61, 6.093, 11.578], [3.86, 6.493, 10.629], [4.706, 5.775, 23.66], [1.32, 5.724, 19.927], [4.324, 5.22, 14.308], [6.145, 9.278, 22.133], [9.264, 2.985, 17.039], [4.313, 9.799, 13.818], [5.309, 8.606, 15.761], [7.299, 0.502, 19.424], [2.294, 2.731, 16.452], [0.392, 2.274, 16.218], [6.396, 2.269, 20.029], [7.132, 4.253, 17.916], [2.265, 5.777, 23.609], [0.895, 2.278, 22.128], [9.957, 9.277, 23.66], [5.03, 0.528, 21.842], [4.227, 4.022, 19.145], [5.388, 5.331, 18.262], [0.874, 9.243, 20.024], [10.279, 7.528, 21.845], [2.574, 7.694, 19.508], [5.032, 7.526, 21.846], [6.591, 5.752, 19.96], [10.281, 4.028, 21.844], [10.269, 8.936, 18.277], [2.265, 2.278, 23.601], [8.691, 9.494, 19.434], [8.811, 4.026, 23.237], [6.148, 2.277, 22.138], [7.88, 3.75, 19.602], [9.957, 5.777, 23.66], [7.513, 7.717, 19.556], [2.916, 1.953, 18.211], [5.031, 4.026, 21.846], [2.306, 0.525, 21.646], [9.636, 4.793, 16.329], [0.896, 5.778, 22.134], [2.265, 9.281, 23.606], [3.559, 4.025, 23.234], [7.516, 2.28, 23.616], [7.559, 4.023, 21.653], [6.301, 0.78, 17.588], [2.272, 3.915, 19.505], [0.094, 5.773, 17.837], [7.558, 0.533, 21.653], [1.196, 2.283, 20.063], [7.558, 7.527, 21.652], [4.706, 9.276, 23.657], [3.559, 0.526, 23.232], [9.245, 7.048, 18.751], [6.145, 5.776, 22.136], [5.746, 4.417, 13.175], [3.56, 7.526, 23.235], [7.515, 9.281, 23.606], [6.277, 9.285, 20.009], [2.309, 4.029, 21.647], [4.01, 6.655, 18.783], [8.81, 7.527, 23.236], [9.959, 2.276, 23.657], [10.279, 0.527, 21.842], [1.26, 7.527, 17.986], [0.967, -0.076, 17.715], [4.706, 2.275, 23.66], [8.628, 1.925, 18.76], [3.357, 9.508, 19.274], [2.036, 0.45, 19.348], [7.516, 5.778, 23.608], [10.034, 7.382, 15.977], [9.684, 4.204, 18.812], [2.308, 7.527, 21.651], [0.896, 9.277, 22.132], [8.811, 0.527, 23.236], [5.729, 1.02, 15.101], [0.519, 8.127, 11.665], [9.06, 5.91, 15.08], [5.226, 2.852, 16.705], [3.17, 4.067, 15.284], [0.362, 9.438, 12.309], [2.794, 8.599, 15.443], [4.092, 8.534, 14.738], [5.394, 5.935, 16.061], [6.234, 1.774, 16.396], [7.657, 2.224, 16.012], [6.497, 7.346, 17.83], [4.82, 2.321, 18.565], [2.082, 10.095, 16.212], [8.708, 9.289, 16.815], [9.023, 9.049, 14.313], [7.632, 7.346, 15.449], [9.865, 10.38, 13.549], [1.67, 4.381, 17.622], [8.912, 8.364, 15.619]]}, "run_times": ["melt and quench of 2 cells with the learned potential PET-MAD, 64 runs (164 atoms): 2,331 to 5,961 s each on 4 vCPUs (AMD EPYC, Intel Xeon).", "r²SCAN relaxation, 128 runs (164 atoms): 110 to 1,378 s each on 16 vCPUs (AMD EPYC, Intel Xeon).", "HSE06 single point, 4 runs (164 atoms): 411 to 694 s each on 16 vCPUs (AMD EPYC, Intel Xeon)."]}